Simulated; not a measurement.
{"series": "A molecule breaks one of a surface atom's bonds (the proton's relay: H₂O; the surface: Ge(100)-(2×1), with one SH and one H on each dimer, and every SH on the same side of the row; the site: 2; the bond: to *GeH (a dimer bond); the atom's end groups: (SH); the atom's bonds to the solid: 3)", "what_changes": "the etchant", "about": "These values are gathered from the members' own records, and the series may have further members that aren't given here. A pair of members is compared in the methods that have both. The methods disagree on it if two put it in opposite orders, each by more than any stated margin, and it's otherwise too close to tell if one is within that margin. Signs are counted likewise. A percentage is null where the mean size is within the margin. Agreement between methods doesn't show that they're right.", "quantities": [{"quantity": "the barrier from the lowest earlier minimum on the surface to the saddle, in eV", "methods_and_checks": ["Plane-wave PAW DFT on slabs in the DFT code, with no zero-point terms. A learned potential proposed the structures, r²SCAN+rVV10 converged them, and any other method is a single point on those. Where 17 saddles from the same search were set against experiments, mostly for small molecules on silicon and metals, r²SCAN+rVV10's energy from the gas was off by 0.38 eV on average (70% of their mean size), and too low in 16. Against seven measured activation energies of eliminations from silanes, halodisilanes and germanes in the gas, r²SCAN+rVV10 with zero-point terms was off by 0.18 eV on average (8%), and missed our mark on the changes between like reactions (0.28 eV off, or about 100% of their mean size). On those molecules ωB97M-V (7%) and CCSD(T) (5%) met our marks. The highest step of one atom's removal didn't predict the measured activation energies of eight whole etches of Si and SiO₂, and missed our mark. Three of those, all by halogens or their atoms, had a stage for which no path to a stable product was found, and the other five were off by 0.8 eV on average (about 80%). RPBE has no dispersion term, so can put a state that dispersion binds, as it does a large adsorbed molecule, far too high. The methods' agreement is therefore also counted without it."], "members": [{"member": "HF", "r²SCAN+rVV10": 1.57, "HSE06-D3(BJ)": 1.66, "rev-vdW-DF2": 1.42, "RPBE": 1.73, "ωB97M-V": 1.75}, {"member": "H₂O", "r²SCAN+rVV10": 1.46, "HSE06-D3(BJ)": 1.5, "rev-vdW-DF2": 1.32, "RPBE": 1.58, "ωB97M-V": 1.58}], "agreement": {"margin": 0.03, "all methods but RPBE": {"on_each_member's_sign": {"agree": 2, "disagree": 0}, "on_each_pair's_order": {"agree": 1, "disagree": 0}}, "all methods": {"on_each_member's_sign": {"agree": 2, "disagree": 0}, "on_each_pair's_order": {"agree": 1, "disagree": 0}}, "HSE06-D3(BJ) against r²SCAN+rVV10": {"on_each_member's_sign": {"agree": 2, "disagree": 0}, "on_each_pair's_order": {"agree": 1, "disagree": 0}, "mean_difference": 0.065, "mean_absolute_difference_as_percent_of_the_mean_size": 4.3, "mean_absolute_difference_in_changes_between_members_as_percent_of_their_mean_size": 45.5}, "rev-vdW-DF2 against r²SCAN+rVV10": {"on_each_member's_sign": {"agree": 2, "disagree": 0}, "on_each_pair's_order": {"agree": 1, "disagree": 0}, "mean_difference": -0.145, "mean_absolute_difference_as_percent_of_the_mean_size": 9.6, "mean_absolute_difference_in_changes_between_members_as_percent_of_their_mean_size": 9.1}, "ωB97M-V against r²SCAN+rVV10": {"on_each_member's_sign": {"agree": 2, "disagree": 0}, "on_each_pair's_order": {"agree": 1, "disagree": 0}, "mean_difference": 0.15, "mean_absolute_difference_as_percent_of_the_mean_size": 9.9, "mean_absolute_difference_in_changes_between_members_as_percent_of_their_mean_size": 54.5}, "RPBE against r²SCAN+rVV10": {"on_each_member's_sign": {"agree": 2, "disagree": 0}, "on_each_pair's_order": {"agree": 1, "disagree": 0}, "mean_difference": 0.14, "mean_absolute_difference_as_percent_of_the_mean_size": 9.2, "mean_absolute_difference_in_changes_between_members_as_percent_of_their_mean_size": 36.4}}}, {"quantity": "the largest rise on the whole way from the reactants to the products, any desorption included, in eV", "methods_and_checks": ["Plane-wave PAW DFT on slabs in the DFT code, with no zero-point terms. A learned potential proposed the structures, r²SCAN+rVV10 converged them, and any other method is a single point on those. Where 17 saddles from the same search were set against experiments, mostly for small molecules on silicon and metals, r²SCAN+rVV10's energy from the gas was off by 0.38 eV on average (70% of their mean size), and too low in 16. Against seven measured activation energies of eliminations from silanes, halodisilanes and germanes in the gas, r²SCAN+rVV10 with zero-point terms was off by 0.18 eV on average (8%), and missed our mark on the changes between like reactions (0.28 eV off, or about 100% of their mean size). On those molecules ωB97M-V (7%) and CCSD(T) (5%) met our marks. The highest step of one atom's removal didn't predict the measured activation energies of eight whole etches of Si and SiO₂, and missed our mark. Three of those, all by halogens or their atoms, had a stage for which no path to a stable product was found, and the other five were off by 0.8 eV on average (about 80%). RPBE has no dispersion term, so can put a state that dispersion binds, as it does a large adsorbed molecule, far too high. The methods' agreement is therefore also counted without it."], "members": [{"member": "HF", "r²SCAN+rVV10": 1.57, "HSE06-D3(BJ)": 1.66, "rev-vdW-DF2": 1.42, "RPBE": 1.73, "ωB97M-V": 1.75}, {"member": "H₂O", "r²SCAN+rVV10": 1.46, "HSE06-D3(BJ)": 1.5, "rev-vdW-DF2": 1.32, "RPBE": 1.58, "ωB97M-V": 1.58}], "agreement": {"margin": 0.03, "all methods but RPBE": {"on_each_member's_sign": {"agree": 2, "disagree": 0}, "on_each_pair's_order": {"agree": 1, "disagree": 0}}, "all methods": {"on_each_member's_sign": {"agree": 2, "disagree": 0}, "on_each_pair's_order": {"agree": 1, "disagree": 0}}, "HSE06-D3(BJ) against r²SCAN+rVV10": {"on_each_member's_sign": {"agree": 2, "disagree": 0}, "on_each_pair's_order": {"agree": 1, "disagree": 0}, "mean_difference": 0.065, "mean_absolute_difference_as_percent_of_the_mean_size": 4.3, "mean_absolute_difference_in_changes_between_members_as_percent_of_their_mean_size": 45.5}, "rev-vdW-DF2 against r²SCAN+rVV10": {"on_each_member's_sign": {"agree": 2, "disagree": 0}, "on_each_pair's_order": {"agree": 1, "disagree": 0}, "mean_difference": -0.145, "mean_absolute_difference_as_percent_of_the_mean_size": 9.6, "mean_absolute_difference_in_changes_between_members_as_percent_of_their_mean_size": 9.1}, "ωB97M-V against r²SCAN+rVV10": {"on_each_member's_sign": {"agree": 2, "disagree": 0}, "on_each_pair's_order": {"agree": 1, "disagree": 0}, "mean_difference": 0.15, "mean_absolute_difference_as_percent_of_the_mean_size": 9.9, "mean_absolute_difference_in_changes_between_members_as_percent_of_their_mean_size": 54.5}, "RPBE against r²SCAN+rVV10": {"on_each_member's_sign": {"agree": 2, "disagree": 0}, "on_each_pair's_order": {"agree": 1, "disagree": 0}, "mean_difference": 0.14, "mean_absolute_difference_as_percent_of_the_mean_size": 9.2, "mean_absolute_difference_in_changes_between_members_as_percent_of_their_mean_size": 36.4}}}, {"quantity": "the saddle's energy from the gas, in eV", "methods_and_checks": ["Plane-wave PAW DFT on slabs in the DFT code, with no zero-point terms. A learned potential proposed the structures, r²SCAN+rVV10 converged them, and any other method is a single point on those. Where 17 saddles from the same search were set against experiments, mostly for small molecules on silicon and metals, r²SCAN+rVV10's energy from the gas was off by 0.38 eV on average (70% of their mean size), and too low in 16. Against seven measured activation energies of eliminations from silanes, halodisilanes and germanes in the gas, r²SCAN+rVV10 with zero-point terms was off by 0.18 eV on average (8%), and missed our mark on the changes between like reactions (0.28 eV off, or about 100% of their mean size). On those molecules ωB97M-V (7%) and CCSD(T) (5%) met our marks. The highest step of one atom's removal didn't predict the measured activation energies of eight whole etches of Si and SiO₂, and missed our mark. Three of those, all by halogens or their atoms, had a stage for which no path to a stable product was found, and the other five were off by 0.8 eV on average (about 80%). RPBE has no dispersion term, so can put a state that dispersion binds, as it does a large adsorbed molecule, far too high. The methods' agreement is therefore also counted without it."], "members": [{"member": "HF", "r²SCAN+rVV10": 0.41, "HSE06-D3(BJ)": 0.61, "rev-vdW-DF2": 0.39, "RPBE": 1.34, "ωB97M-V": 0.69}, {"member": "H₂O", "r²SCAN+rVV10": 0.4, "HSE06-D3(BJ)": 0.53, "rev-vdW-DF2": 0.39, "RPBE": 1.4, "ωB97M-V": 0.57}], "agreement": {"margin": 0.03, "all methods but RPBE": {"on_each_member's_sign": {"agree": 2, "disagree": 0}, "on_each_pair's_order": {"agree": 0, "disagree": 0, "too_close_to_tell": 1}}, "all methods": {"on_each_member's_sign": {"agree": 2, "disagree": 0}, "on_each_pair's_order": {"agree": 0, "disagree": 1}}, "HSE06-D3(BJ) against r²SCAN+rVV10": {"on_each_member's_sign": {"agree": 2, "disagree": 0}, "on_each_pair's_order": {"agree": 0, "disagree": 0, "too_close_to_tell": 1}, "mean_difference": 0.165, "mean_absolute_difference_as_percent_of_the_mean_size": 40.7, "mean_absolute_difference_in_changes_between_members_as_percent_of_their_mean_size": null}, "rev-vdW-DF2 against r²SCAN+rVV10": {"on_each_member's_sign": {"agree": 2, "disagree": 0}, "on_each_pair's_order": {"agree": 0, "disagree": 0, "too_close_to_tell": 1}, "mean_difference": -0.015, "mean_absolute_difference_as_percent_of_the_mean_size": 3.7, "mean_absolute_difference_in_changes_between_members_as_percent_of_their_mean_size": null}, "ωB97M-V against r²SCAN+rVV10": {"on_each_member's_sign": {"agree": 2, "disagree": 0}, "on_each_pair's_order": {"agree": 0, "disagree": 0, "too_close_to_tell": 1}, "mean_difference": 0.225, "mean_absolute_difference_as_percent_of_the_mean_size": 55.6, "mean_absolute_difference_in_changes_between_members_as_percent_of_their_mean_size": null}, "RPBE against r²SCAN+rVV10": {"on_each_member's_sign": {"agree": 2, "disagree": 0}, "on_each_pair's_order": {"agree": 0, "disagree": 0, "too_close_to_tell": 1}, "mean_difference": 0.965, "mean_absolute_difference_as_percent_of_the_mean_size": 238.3, "mean_absolute_difference_in_changes_between_members_as_percent_of_their_mean_size": null}}}, {"quantity": "the adsorption energy, in eV", "methods_and_checks": ["Plane-wave PAW DFT on slabs in the DFT code, with no zero-point terms. A learned potential proposed the structures, r²SCAN+rVV10 converged them, and any other method is a single point on those. Where 17 saddles from the same search were set against experiments, mostly for small molecules on silicon and metals, r²SCAN+rVV10's energy from the gas was off by 0.38 eV on average (70% of their mean size), and too low in 16. Against seven measured activation energies of eliminations from silanes, halodisilanes and germanes in the gas, r²SCAN+rVV10 with zero-point terms was off by 0.18 eV on average (8%), and missed our mark on the changes between like reactions (0.28 eV off, or about 100% of their mean size). On those molecules ωB97M-V (7%) and CCSD(T) (5%) met our marks. The highest step of one atom's removal didn't predict the measured activation energies of eight whole etches of Si and SiO₂, and missed our mark. Three of those, all by halogens or their atoms, had a stage for which no path to a stable product was found, and the other five were off by 0.8 eV on average (about 80%). RPBE has no dispersion term, so can put a state that dispersion binds, as it does a large adsorbed molecule, far too high. The methods' agreement is therefore also counted without it."], "members": [{"member": "HF", "r²SCAN+rVV10": -1.16, "HSE06-D3(BJ)": -1.05, "rev-vdW-DF2": -1.03, "RPBE": -0.39, "ωB97M-V": -1.06}, {"member": "H₂O", "r²SCAN+rVV10": -1.07, "HSE06-D3(BJ)": -0.96, "rev-vdW-DF2": -0.93, "RPBE": -0.18, "ωB97M-V": -1.01}], "agreement": {"margin": 0.03, "all methods but RPBE": {"on_each_member's_sign": {"agree": 2, "disagree": 0}, "on_each_pair's_order": {"agree": 1, "disagree": 0}}, "all methods": {"on_each_member's_sign": {"agree": 2, "disagree": 0}, "on_each_pair's_order": {"agree": 1, "disagree": 0}}, "HSE06-D3(BJ) against r²SCAN+rVV10": {"on_each_member's_sign": {"agree": 2, "disagree": 0}, "on_each_pair's_order": {"agree": 1, "disagree": 0}, "mean_difference": 0.11, "mean_absolute_difference_as_percent_of_the_mean_size": 9.9, "mean_absolute_difference_in_changes_between_members_as_percent_of_their_mean_size": 0.0}, "rev-vdW-DF2 against r²SCAN+rVV10": {"on_each_member's_sign": {"agree": 2, "disagree": 0}, "on_each_pair's_order": {"agree": 1, "disagree": 0}, "mean_difference": 0.135, "mean_absolute_difference_as_percent_of_the_mean_size": 12.1, "mean_absolute_difference_in_changes_between_members_as_percent_of_their_mean_size": 11.1}, "ωB97M-V against r²SCAN+rVV10": {"on_each_member's_sign": {"agree": 2, "disagree": 0}, "on_each_pair's_order": {"agree": 1, "disagree": 0}, "mean_difference": 0.08, "mean_absolute_difference_as_percent_of_the_mean_size": 7.2, "mean_absolute_difference_in_changes_between_members_as_percent_of_their_mean_size": 44.4}, "RPBE against r²SCAN+rVV10": {"on_each_member's_sign": {"agree": 2, "disagree": 0}, "on_each_pair's_order": {"agree": 1, "disagree": 0}, "mean_difference": 0.83, "mean_absolute_difference_as_percent_of_the_mean_size": 74.4, "mean_absolute_difference_in_changes_between_members_as_percent_of_their_mean_size": 133.3}}}, {"quantity": "the reaction energy, in eV"}]}